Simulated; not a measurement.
{"formula": "Ti4FeRu3", "space_group": "Pmmm", "property": "plasma frequency and Fermi velocity", "method": {"name": "r²SCAN", "program": "The DFT code and BoltzTraP2 26.3.1", "known_error": "In our tests on 28 metals, its plasma frequencies missed the measured ones by 13% in the median and were mostly too high, most of all in the magnets Fe and FeSn, at 1.7 and 2.6 times the measured."}, "notes": ["BoltzTraP2 interpolated the bands from 1144 irreducible k-points. The sums over the Fermi surface are at 300 K, without spin–orbit coupling. The plasma frequency is Drude's, unscreened. All electrons are taken to have one mean free path λ, which isn't calculated. Correlations that make electrons heavier are left out.", "These are the figures of the magnetic order that is given, and can change much with that order.", "The remaining notes are on the crystal's structure and ground state.", "r²SCAN puts the magnetic metals Cr, Fe and Co too low in energy beside many of their compounds, so one that has been made can seem unstable, most of all where that element is among its competing phases.", "A non-collinear magnetic order, of which none was calculated, may be lower.", "r²SCAN can give a metal moments that are too large, or that the real one lacks, and can choose the wrong order."], "values": {"plasma_frequency_eV": 4.0, "rms_fermi_velocity_1e5_m_per_s": 5.85, "resistivity_times_mean_free_path_1e-16_ohm_m2": 18.4, "lowest_plasma_frequency_eV": 3.06, "highest_plasma_frequency_eV": 4.47, "resistivity_times_mean_free_path_along_best_axis_1e-16_ohm_m2": 14.5, "resistivity_times_mean_free_path_along_worst_axis_1e-16_ohm_m2": 30.9}, "structure": {"cell": {"a": 3.054, "b": 4.299, "c": 8.582}, "sites": [["Ti", "1a", 0, 0, 0], ["Ti", "1c", 0, 0, 0.5], ["Ti", "2r", 0, 0.5, 0.2433], ["Fe", "1f", 0.5, 0.5, 0], ["Ru", "1h", 0.5, 0.5, 0.5], ["Ru", "2s", 0.5, 0, 0.2475]], "relaxed_in": "r²SCAN", "starting_structure": "a calculated one from the Alexandria database"}, "ground_state": {"method": "r²SCAN", "program": "dft", "energy_above_hull_meV_per_atom": 11, "magnetic_order": "antiferromagnetic"}, "notes_on_the_results": {"notes": ["The plasma frequency is 4.47 eV along a, 4.33 along b and 3.06 along c, with a root mean square of 4.00. On their own k-mesh, these sums have 0.25 states per eV and atom at the Fermi level.", "The resistivity times λ is 14.5 × 10⁻¹⁶ Ω m² along a, 16.1 along b and 30.9 along c, with a harmonic mean of 18.4."]}, "run_times": {"this_property": ["r²SCAN single point with band energies, 10 runs (16 atoms, 352 k-points, spin-polarised): from 35 s (bands at 72 k-points) to 92 s (bands at 320 k-points) on 16 vCPUs (AMD EPYC), summing to 10 min.", "BoltzTraP2, band interpolation and Boltzmann transport, 4 runs (16 atoms, 26 bands): from 9 s (72 irreducible k-points) to 13 s (1,144 irreducible k-points) on 4 vCPUs (AMD EPYC), summing to 40 s.", "Together these used 2.8 vCPU-hours."]}}